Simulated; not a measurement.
{"formula": "ScZrMnCo3", "space_group": "R3m", "property": "orbital make-up of the electronic states", "method": {"name": "r²SCAN, with Löwdin's projections of the states", "program": "our DFT code", "known_error": "In our tests on 61 crystals, our DFT code and VASP agreed within 0.05 eV on a centre and 1 point on a share nine times in ten, but another choice of orbitals often changes a share by 10 to 60% of itself, and typically moves a centre by 0.1 eV, or by 0.3 for an early metal's d and 0.7 for a metal's p."}, "notes": ["Our DFT code projects the states on free atoms' orbitals, made orthogonal by Löwdin's method, and our own script averages over energy, so counts and shares are approximate.", "A shell's centre is the mean energy of the middle 80% of its filled states, over all its element's atoms, and its marks are the means around their 10% and 90% points. Its count includes its share of the bonds, so a formally empty shell has one too.", "Energies are from the Fermi level, and states are counted down to −12 eV, or −17 for Sc 3d and Zr 4d. A shell may have gaps between its marks, so its centre is a mean and needn't be a level. Weight in a distant band can pull a mark far out, and the centre too.", "Densities of states are of both spins, and are converged to about 5%, except beside narrow peaks and in dips. Those at the Fermi level are averaged over about 0.1 eV, so beside a steep edge they take in its tail.", "The rest of the states lies in shells that aren't named, such as most elements' outer s, or in no orbital, as between the atoms. Most metals' empty p shells aren't projected on, so their neighbours' counts and shares take in part of that weight.", "The d shell of Sc is wide enough to take in part of the neighbours' states, so its weight in the filled states and at the Fermi level can be too high.", "The remaining notes are on the crystal's structure and ground state.", "r²SCAN puts the magnetic metals Cr, Fe and Co too low in energy beside many of their compounds, so one that has been made can seem unstable, most of all where that element is among its competing phases.", "r²SCAN can give a metal moments that are too large, or that the real one lacks, and can choose the wrong order."], "structure": {"cell": {"a": 4.972, "c": 11.98}, "sites": [["Sc", "3a", 0, 0, 0], ["Zr", "3a", 0, 0, 0.2505], ["Mn", "3a", 0, 0, 0.6246], ["Co", "9b", 0.1674, 0.8326, 0.4584]], "relaxed_in": "r²SCAN", "starting_structure": "a calculated one, made by putting other elements into a structure from the Materials Project or the Crystallography Open Database and relaxing it with the learned potential PET-OMat"}, "values": {"filled_shells": {"Sc 3d": {"electrons_per_atom": 1.9, "centre_eV": -2.1, "lower_mark_eV": -4.3, "upper_mark_eV": -0.5}, "Zr 4d": {"electrons_per_atom": 3.2, "centre_eV": -2.36, "lower_mark_eV": -4.4, "upper_mark_eV": -0.7}, "Mn 3d": {"electrons_per_atom": 5.8, "centre_eV": -2.33, "lower_mark_eV": -4.1, "upper_mark_eV": -0.9}, "Co 3d": {"electrons_per_atom": 7.8, "centre_eV": -2.33, "lower_mark_eV": -3.9, "upper_mark_eV": -0.8}}, "states_at_the_fermi_level_per_eV_per_atom": 0.68, "mean_states_per_eV_per_atom_in_ranges_from_the_fermi_level": {"−1.5 to 0 eV": 1.09, "−0.3 to 0 eV": 0.9, "0 to 0.3 eV": 0.73, "0 to 1.5 eV": 0.95}, "shares_at_the_fermi_level_percent": {"Co 3d": 46, "Mn 3d": 13, "Sc 3d": 12, "Zr 4d": 11, "the rest": 17}, "states_at_the_fermi_level_per_eV_per_atom_of_its_element": {"Sc 3d": 0.49, "Zr 4d": 0.47, "Mn 3d": 0.55, "Co 3d": 0.63}}, "ground_state": {"method": "r²SCAN", "program": "our DFT code", "energy_above_hull_meV_per_atom": 43, "magnetic_order": "ferrimagnetic"}, "notes_on_the_results": {"notes": ["Within 1.5 eV of the Fermi level the density of states, per eV and atom and averaged over about 0.1 eV, is highest (2.08) at the lower end of that range. Within 1.5 eV of the Fermi level it is lowest (0.59) at −0.45 eV."]}, "run_times": {"this_property": ["Our DFT code, r²SCAN single point with density of states (6 atoms, 9×9×9 k-mesh, 16×16×16 k-mesh for the density of states, spin-polarised): 60 s on 16 vCPUs (AMD EPYC)."]}}